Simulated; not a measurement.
{"formula": "Sr2CaSbO6", "space_group": "C2/m", "property": "Mössbauer parameters", "of": {"nucleus": "121Sb"}, "method": {"name": "r²SCAN", "program": "dft", "known_error": "In our tests its isomer shifts missed 16 measured ones by 0.5 mm/s on average, and its quadrupole couplings missed 83 measured ones of various elements, three of them Sb's, by 10% in the median."}, "notes": ["The parameters are for atoms at rest. Velocities are for the γ ray of 37.13 keV. The coupling is eQVzz, for the ground level's tabulated quadrupole moment Q of −543 mb (Stone, IAEA, INDC(NDS)-0833, 2021).", "The hyperfine field rests on the calculated magnetic order, leaves out its orbital and dipolar parts, and isn't given as a value. At Sb in Pd₂MnSb it was 15% too large (Phys. Rev. C 13, OSTI 7362589).", "The isomer shift is against InSb, from the density at the nucleus by a straight line that is fitted to the measured shifts of 16 sites. In our tests that line put InSb itself at +0.47 mm/s, and not at zero. How well it ranks similar crystals hasn't been tested.", "Spin–orbit coupling is left out, which can move the gradients at and beside Sb. In our tests it moved some heavy elements' by next to nothing, and Bi's in Bi₂Se₃ by over half.", "The gradients are those of the magnetic state, whose order, uneven filling of the orbitals or slight distortion can give a site a gradient or an asymmetry that the structure's symmetry forbids.", "The remaining notes are on the crystal's structure and ground state.", "r²SCAN can give a metal moments that are too large, or that the real one lacks, and can choose the wrong order."], "caution": "The crystal's structure or ground state is in some doubt; see the notes after the results.", "structure": {"cell": {"a": 10.11, "b": 5.859, "c": 5.907, "beta": 124.85}, "sites": [["Sr", "4i", 0.2464, 0, 0.7328], ["Ca", "2a", 0, 0, 0], ["Sb", "2d", 0, 0.5, 0.5], ["O", "4i", 0.271, 0, 0.1806], ["O", "8j", 0.0508, 0.2639, 0.3218]], "relaxed_in": "r²SCAN", "starting_structure": "a calculated one from the Open Quantum Materials Database"}, "values": {"sites": {"Sb": {"isomer_shift_mm_per_s": 8.51, "quadrupole_coupling_mm_per_s": 0.48, "Vzz_1e21_V_per_m2": -1.09, "asymmetry": 0.56, "Vzz_axis": "at 47° to its shortest bond (to O)", "contact_hyperfine_field_T": null}}}, "ground_state": {"method": "r²SCAN", "program": "dft", "energy_above_hull_meV_per_atom": 55, "magnetic_order": "ferromagnetic"}, "notes_on_the_results": {"notes": ["At Sb the calculation gives a contact hyperfine field of −10.0 T, counted as positive along the crystal's net spin moment.", "By Löwdin's projections, Sb's valence shell holds 0.92 s and 1.78 p electrons, of which the p orbital along the axis of Vzz holds 0.59 electrons, and the two across it 0.59 each on average. These counts move charge from anions to cations, so they compare only between sites with like neighbours, and to about 0.03 electron. In our tests an imbalance of under 0.2 electron followed the gradient poorly. In a few test crystals an s electron was worth about −19 mm/s of shift, and a p electron +1.", "The remaining notes are on the crystal's structure and ground state.", "Another structure of this formula, one from the Materials Project in space group P2_1/c, lies 10 meV per atom below the crystal.", "The crystal's carriers and moments are those of holes in its anions' p bands. A functional without exact exchange spreads such holes too far, and so can a hybrid on the same symmetric structure. A real crystal would probably trap them, on single anions or in bonds between two, and not be a magnetic metal."]}, "run_times": {"this_property": ["r²SCAN single point with electric field gradients, 2 runs (10 atoms, spin-polarised): 71 s (11×11×11 k-mesh) and 4.1 min (14×14×14 k-mesh) on 16 vCPUs (Intel Xeon).", "r²SCAN single point (10 atoms, 576 k-points, spin-polarised): 39 s on 16 vCPUs (Intel Xeon).", "Together these used 95 vCPU-minutes."]}}